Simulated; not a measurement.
{"formula": "Ca7IrN6", "space_group": "Ibam", "property": "magnetic ground state among collinear orders", "method": {"name": "r²SCAN", "program": "dft", "known_error": "On insulators without a U in our tests, it told rightly whether a magnet has a net moment or is an antiferromagnet in 124 of 135, missed measured ordered moments by 0.4 μB on average, and gave an order to 9 of 22 that really have none. Its competing phases and elements may have used any of our builds. Put on one zero, their energies agreed within 0.13 meV per atom in nine of ten, but about one magnetic run in fifty ended in another state."}, "notes": ["The moments are spins alone, and a site's is that within a sphere whose radius is about 0.4 of its atom's shortest bond.", "A label such as N2 counts that element's sites, in the structure's order.", "The values with spin–orbit coupling rest on a further run, with no atom moved and the spins started along c. All the others leave it out.", "With spin–orbit coupling a gap in r²SCAN is usually too narrow, so it needn't be nearer the real one than the gap without.", "The magnetic orders were compared without spin–orbit coupling, which is strong on Ir, and can change which is lowest."], "caution": "Some of these results are doubtful; see the notes after them.", "structure": {"cell": {"a": 6.366, "b": 11.666, "c": 12.074}, "sites": [["Ca", "4a", 0, 0, 0.25], ["Ca", "8j", 0.2238, 0.0461, 0], ["Ca", "16k", 0.127, 0.2799, 0.1307], ["Ir", "4b", 0.5, 0, 0.25], ["N", "8j", 0.1074, 0.8502, 0], ["N", "16k", 0.203, 0.3828, 0.3032]], "relaxed_in": "r²SCAN", "starting_structure": "a calculated one from the Materials Project"}, "values": {"magnetic_order": "antiferromagnetic", "kind_of_order_is_decided_in_this_method": true, "net_moment_μB_per_formula_unit": 0.0, "site_moments_μB": {"Ir": [0.81, -0.81], "N2": [0.2, -0.2]}, "with_spin_orbit": {"sizes_of_spin_moments_μB": {"Ir": 0.76, "N": {"from": 0.0, "to": 0.19}}}, "without_it_on_the_same_k_points": {"sizes_of_spin_moments_μB": {"Ir": 0.81, "N": {"from": 0.0, "to": 0.2}}}, "list_of_orders": [{"order": "the ground state's order (spins opposed in all of the Ir–Ir pairs at 6.03 Å, all at 6.38 Å and half at 6.65 Å)", "energy_meV_per_magnetic_atom": -99}, {"order": "spins opposed in half of the Ir–Ir pairs at 6.03 Å, all at 6.38 Å and half at 6.65 Å", "energy_meV_per_magnetic_atom": -98}, {"order": "spins opposed in none of the Ir–Ir pairs at 6.03 Å, all at 6.38 Å and half at 6.65 Å", "energy_meV_per_magnetic_atom": -96}, {"order": "spins opposed in all of the Ir–Ir pairs at 6.03 Å, none at 6.38 Å and all at 6.65 Å", "energy_meV_per_magnetic_atom": -69}, {"order": "parallel spins", "energy_meV_per_magnetic_atom": 0}]}, "ground_state": {"method": "r²SCAN", "program": "dft", "energy_above_hull_meV_per_atom": 86}, "notes_on_the_results": {"notes": ["By their coarse meshes of k-points, the list's energies can be several meV off.", "Spins are opposed in all of the Ir–Ir pairs at 6.04 Å and in all at 6.37 Å.", "This is the lowest state found from nine collinear starts. The list's distances and energies, per Ir, are from rougher runs with fewer k-points, on the structure relaxed from parallel spins. With the two compared states relaxed and with the full k-points, this state lies 104 meV per Ir below parallel spins. The list leaves out further states, from −68 up. In the list, the state at 0 is a metal.", "In its magnetic order, a distortion shifts atoms by up to 0.01 Å, which is averaged out in the structure that is given.", "The ground state's band edges weren't searched for again with spin–orbit coupling, so its gap with that may be too wide.", "Without a U, the gap in r²SCAN of a compound with moments on an open d shell can be several times too narrow."]}}